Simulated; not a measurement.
{"film": "amorphous GeSe", "gas": "CH₃OH", "bond": "Ge–Se", "reaction": "Ge–Se + CH₃OH → Ge–OCH₃ + H–Se", "method": "Plane-wave PAW DFT in VASP 6.6.1, at Γ, in fixed periodic cells with one molecule and no spin. The learned potential PET-MAD, with D3(BJ), proposed paths from each bond's roomiest sides, chose the bonds that DFT repeats, and chose the optimiser's steps. r²SCAN+rVV10 converged every minimum and saddle on its own forces at 400 eV, and relaxed down both sides of each saddle. Vibrations, and the energies that an outcome or a doubt quotes, are also at those settings. The other energies are single points at those structures, at 600 eV and with harder PAW datasets for most non-metals, in r²SCAN+rVV10, r²SCAN, rev-vdW-DF2 and PBE0-D3(BJ), of which the last three may prefer other structures. The top and the products were also tried as a triplet and with opposed spins, in r²SCAN+rVV10.", "cells": "The film is modelled by 6 periodic cells, with no surface, which were chosen from 10 for a low energy and a wide gap. First a learned NEP potential quenched them from the melt at a median of about 0.5 K/ps under 0.3 GPa, and the learned PET-MAD-S 1.6 annealed those. r²SCAN, in an earlier build of our DFT code, then aged each by keeping whichever of over 100 local disturbances lowered it, and r²SCAN+rVV10 relaxed it to zero stress. This record uses 3 of them, with their atoms relaxed again in VASP.", "atoms_in_a_cell": {"Ge": 52, "Se": 52}, "check_against_measurements": "These reactions missed our check against the literature, which is thin, and covers only H₂O and H₂ at Si–O, Ge–O, Si–Si and Si–N. With zero-point energies, r²SCAN+rVV10's lowest energies of reaction were 0.5 to 1.6 eV under four measured enthalpies, in silica, a sodium silicate and amorphous silicon, with one sign right. That mean error of 1.1 eV, or 530% of their size, misses both our first mark of 35% and the looser 0.3 eV that replaced it. Looking afterwards, we found each measured value between our lowest and typical ones, so these quickly made cells' most strained bonds are probably weaker than those that such measurements see. Only two of three measured orders were right, as H₂ came out harder to free from silicon than from its nitride. Two barriers met their mark of 25% on average, which says little: H₂'s release from silicon was 36% too high, and SiO₂'s typical barrier for H₂O matched a value that a model only extrapolates from the growth of cracks.", "known_errors": "In 14 such reactions of small molecules, all four functionals put the top too low against CCSD(T), by 0.16 to 0.23 eV on average (12 to 18%). So their agreement doesn't bound the error, and a rate may be 10³ to 10⁴ times too high at 25 °C, though tunnelling would raise the true one. Their energies of reaction were 0.03 to 0.05 eV off (4 to 8%). At 26 bonds in films, none of them a sulphide or selenide, our second DFT code agreed in r²SCAN+rVV10 to about 0.01 eV (1 to 2%). So did a 2×2×2 mesh, but for In₂O₃ and silicon's Si–Si, where it was 0.05 to 0.08 eV higher (3 to 13%). The search can miss the molecule's lowest pose near a bond, which leaves a barrier too low. The rest is by the learned potential. In a cell twice as wide, tops moved by 0.05 eV on average (3%) and products by 0.08 eV (13%), mostly down. The choice of random bonds leaves a typical value unsure by about 0.2 eV (11% of a top, and 27% of an energy of reaction), and a lowest value depends on these cells' few most strained bonds. In eight cases of silicon's compounds with no metal, a search with twice the effort moved no lowest or median top or energy of reaction by over 0.07 eV (7% of their mean size).", "definitions": "The molecule H–Y splits across one of the film's bonds M–X, to give M–Y and X–H. Here M is Ge, X is Se, and Y is the molecule's O. Energies over the free gas include the strain of making room in a cell of fixed volume, which a surface would spare, and which can outweigh the bonds' own energies in a dense film or for a large molecule. The molecule reacts alone, inside the film. A second molecule, a surface, a charge or a radical can lower the barrier greatly. Other reactions, as where H goes to an atom that isn't bonded to M, weren't searched, and may be easier or end lower. These products too may lie lower once they have moved further apart. The top is the path's highest saddle, and the barrier counts from the lowest minimum found before it, which is usually the intact molecule near the bond or bound to M. Its way through the film to that minimum isn't included, and may be the slower step. The potential also proposed other forms of the molecule and of the products near the path's two ends, and the ways between those and the path weren't followed. The energy of reaction is that of the products' lowest form found. Where the film relaxed lower once the gas was taken away, energies count from that. Rates are for one bond, by harmonic transition-state theory, with no tunnelling or back reaction. Only the molecule, M, X and X's own H vibrate, none more softly than 60 cm⁻¹. A prefactor goes with the barrier as given, and so holds the zero-point term. The rate at 1 bar is the rate once there times the chance that a molecule is there, in equilibrium with an ideal gas, and free energies have each gas at 1 bar. The film needn't last at these temperatures.", "search": "The cells have 365 such bonds. The potential searched 24 at random, and 24 more whose tops or products were their cell's lowest in a quicker look at the rest. At the random ones it found other bonds reacting too or instead at 12, a saddle at 6, products that didn't last at 4 and no path at 2. Those counts aren't DFT's.", "summary_eV": {"the lowest top over the free gas": {"r²SCAN+rVV10": 0.5, "r²SCAN": 0.9, "rev-vdW-DF2": 0.57, "PBE0-D3(BJ)": 0.54, "note": "The path's stretches weren't all joined by saddles' own descents, so it may have a further hump."}, "the barrier at the bond with the lowest top": {"r²SCAN+rVV10": 1.27, "r²SCAN": 1.29, "rev-vdW-DF2": 1.28, "PBE0-D3(BJ)": 1.32, "note": "The path's stretches weren't all joined by saddles' own descents, so it may have a further hump."}, "the lowest energy of reaction": {"r²SCAN+rVV10": 0.41, "r²SCAN": 0.81, "rev-vdW-DF2": 0.46, "PBE0-D3(BJ)": 0.43}, "a typical top over the free gas": {"r²SCAN+rVV10": 2.3, "r²SCAN": 2.71, "rev-vdW-DF2": 2.2, "PBE0-D3(BJ)": 2.4, "note": "It's over 3 bonds. The potential found a path of this reaction's own at only 6 of 24 random bonds. A doubt at one of them: The path's own end is only 0.19 eV under its top, so the way on to the products' lowest form may pass higher. A doubt at one of them: With the gas taken from the path's start, the film relaxes to a form 0.79 eV over its first, so energies over the bare film may be too high by as much, and the barrier off by as much."}, "a typical barrier": {"r²SCAN+rVV10": 2.2, "r²SCAN": 2.21, "rev-vdW-DF2": 2.09, "PBE0-D3(BJ)": 2.28, "note": "It's over 3 bonds. The potential found a path of this reaction's own at only 6 of 24 random bonds. A doubt at one of them: The path's own end is only 0.19 eV under its top, so the way on to the products' lowest form may pass higher. A doubt at one of them: With the gas taken from the path's start, the film relaxes to a form 0.79 eV over its first, so energies over the bare film may be too high by as much, and the barrier off by as much."}, "a typical energy of reaction": {"r²SCAN+rVV10": 1.59, "r²SCAN": 2.0, "rev-vdW-DF2": 1.52, "PBE0-D3(BJ)": 1.63, "note": "It's over 3 bonds. The potential found a path of this reaction's own at only 6 of 24 random bonds. A doubt at one of them: With the gas taken from the path's start, the film relaxes to a form 0.79 eV over its first, so energies over the bare film may be too high by as much, and the barrier off by as much."}}, "methods_agree_on": {"the sign of the lowest energy of reaction": true, "the sign of a typical energy of reaction": true, "the order of the bonds' tops": true, "the order of their energies of reaction": false}, "bonds": [{"cell": 1, "atoms_M_and_X": [23, 99], "chosen_for": "a low top", "outcome": "The path has one saddle. The barrier counts from another minimum of the molecule's, which lies 0.06 eV under the path's start. The products' lowest form is 0.07 eV under the path's own end.", "over_the_free_gas_and_the_bare_film_eV": {"before the top": {"r²SCAN+rVV10": -0.77, "r²SCAN": -0.39, "rev-vdW-DF2": -0.71, "PBE0-D3(BJ)": -0.78}, "top": {"r²SCAN+rVV10": 0.5, "r²SCAN": 0.9, "rev-vdW-DF2": 0.57, "PBE0-D3(BJ)": 0.54}, "products": {"r²SCAN+rVV10": 0.41, "r²SCAN": 0.81, "rev-vdW-DF2": 0.46, "PBE0-D3(BJ)": 0.43}}, "barrier_eV": {"r²SCAN+rVV10": 1.27, "r²SCAN": 1.29, "rev-vdW-DF2": 1.28, "PBE0-D3(BJ)": 1.32}, "r²SCAN+rVV10": {"zero-point_energies_to_add_eV": {"before the top": 0.04, "top": -0.11, "products": -0.06}, "top's_imaginary_wavenumber_with_the_rest_of_the_film_held_per_cm": 92, "bare_film": {"M's_neighbours_Å": "Se 2.36, Se 2.36, Se 2.39, Se 2.44", "X's_neighbours_Å": "Ge 2.36, Ge 2.40", "angles_at_X_from_M_degrees": [97], "distances_Å": {"M–X": 2.36}, "Bader_charges": {"M": 0.96, "X": -0.53}, "gap_at_Γ_eV": {"r²SCAN+rVV10": 1.0, "PBE0-D3(BJ)": 1.99}}, "before the top": {"distances_Å": {"M–X": 2.35, "M–Y": 3.68, "Y–H": 0.98, "X–H": 3.99}, "Bader_charges": {"M": 0.96, "X": -0.5, "Y": -1.2, "H": 0.6}, "Y's_neighbours_Å": "H 0.98, C 1.44", "gap_at_Γ_eV": {"r²SCAN+rVV10": 1.02, "PBE0-D3(BJ)": 2.02}}, "top": {"distances_Å": {"M–X": 3.93, "M–Y": 1.85, "Y–H": 1.3, "X–H": 1.62}, "Bader_charges": {"M": 1.26, "X": -0.55, "Y": -1.16, "H": 0.34}, "gap_at_Γ_eV": {"r²SCAN+rVV10": 1.0, "PBE0-D3(BJ)": 2.02}}, "products": {"distances_Å": {"M–X": 3.65, "M–Y": 1.79, "Y–H": 4.1, "X–H": 1.49}, "Bader_charges": {"M": 1.31, "X": -0.14, "Y": -1.17, "H": -0.1}, "Y's_neighbours_Å": "C 1.43, Ge 1.79", "gap_at_Γ_eV": {"r²SCAN+rVV10": 0.99, "PBE0-D3(BJ)": 2.02}}, "atoms_about_M_at_the_top_Å": "Ge(M) 0.00 0.00 0.00; O(Y) 1.73 -0.52 -0.40; Se -1.67 -1.51 -0.59; Se -0.03 1.98 -1.27; Se 0.22 0.20 2.39; H(H) 1.92 -1.79 -0.18; C 2.86 0.33 -0.11; H 2.79 0.75 0.90; H 2.90 1.14 -0.84; H 3.75 -0.30 -0.20; Se(X) 1.96 -3.41 -0.12; Ge 1.05 -3.46 -2.29", "rates": {"25 °C": {"log10_prefactor_per_s": 14.7, "log10_rate_once_there_per_s": -6.8, "log10_rate_at_1_bar_per_s": -6.8, "its_range_over_the_methods": [-9.7, -6.8], "free_energy_of_reaction_eV": 0.84}, "400 °C": {"log10_prefactor_per_s": 13.2, "log10_rate_once_there_per_s": 3.7, "log10_rate_at_1_bar_per_s": 1.0, "its_range_over_the_methods": [-2.0, 1.0], "free_energy_of_reaction_eV": 1.45}, "900 °C": {"log10_prefactor_per_s": 12.8, "log10_rate_once_there_per_s": 7.3, "log10_rate_at_1_bar_per_s": 2.6, "its_range_over_the_methods": [0.9, 2.6], "free_energy_of_reaction_eV": 2.19}}}, "doubts": ["Some of these results are doubtful; see the notes after them."], "notes_on_the_results": {"doubts": ["The path's stretches weren't all joined by saddles' own descents, so it may have a further hump."]}}, {"cell": 1, "atoms_M_and_X": [27, 86], "chosen_for": "a low top and low products", "outcome": "The path has one saddle. The barrier counts from another minimum of the molecule's, which lies 0.24 eV under the path's start. M and X stay bonded in the products.", "over_the_free_gas_and_the_bare_film_eV": {"before the top": {"r²SCAN+rVV10": -0.77, "r²SCAN": -0.38, "rev-vdW-DF2": -0.7, "PBE0-D3(BJ)": -0.79}, "top": {"r²SCAN+rVV10": 0.87, "r²SCAN": 1.26, "rev-vdW-DF2": 0.71, "PBE0-D3(BJ)": 1.0}, "products": {"r²SCAN+rVV10": 0.45, "r²SCAN": 0.84, "rev-vdW-DF2": 0.3, "PBE0-D3(BJ)": 0.55}}, "barrier_eV": {"r²SCAN+rVV10": 1.64, "r²SCAN": 1.65, "rev-vdW-DF2": 1.41, "PBE0-D3(BJ)": 1.79}, "r²SCAN+rVV10": {"zero-point_energies_to_add_eV": {"before the top": 0.04, "top": -0.12, "products": -0.08}, "top's_imaginary_wavenumber_with_the_rest_of_the_film_held_per_cm": 623, "bare_film": {"M's_neighbours_Å": "Se 2.41, Ge 2.49, Ge 2.50, Ge 2.55", "X's_neighbours_Å": "Ge 2.41, Ge 2.46", "angles_at_X_from_M_degrees": [113], "distances_Å": {"M–X": 2.41}, "Bader_charges": {"M": 0.29, "X": -0.61}, "gap_at_Γ_eV": {"r²SCAN+rVV10": 1.0, "PBE0-D3(BJ)": 1.99}}, "before the top": {"distances_Å": {"M–X": 2.42, "M–Y": 5.31, "Y–H": 0.98, "X–H": 5.29}, "Bader_charges": {"M": 0.29, "X": -0.62, "Y": -1.2, "H": 0.6}, "Y's_neighbours_Å": "H 0.98, C 1.44", "gap_at_Γ_eV": {"r²SCAN+rVV10": 1.03, "PBE0-D3(BJ)": 2.02}}, "top": {"distances_Å": {"M–X": 2.6, "M–Y": 1.92, "Y–H": 1.58, "X–H": 1.56}, "Bader_charges": {"M": 0.74, "X": -0.42, "Y": -1.16, "H": 0.19}, "gap_at_Γ_eV": {"r²SCAN+rVV10": 0.95, "PBE0-D3(BJ)": 1.93}}, "products": {"distances_Å": {"M–X": 2.61, "M–Y": 1.82, "Y–H": 3.02, "X–H": 1.49}, "Bader_charges": {"M": 0.82, "X": -0.26, "Y": -1.18, "H": -0.01}, "Y's_neighbours_Å": "C 1.42, Ge 1.82", "gap_at_Γ_eV": {"r²SCAN+rVV10": 1.01, "PBE0-D3(BJ)": 2.0}}, "atoms_about_M_at_the_top_Å": "Ge(M) 0.00 0.00 0.00; O(Y) -0.21 -0.79 1.74; H(H) 1.31 -0.40 1.92; Ge 0.17 -2.28 -1.16; Ge -1.68 1.97 0.02; Se(X) 2.40 0.17 0.97; Ge 1.09 0.74 -2.68; C -0.92 -0.22 2.84; H -1.86 0.24 2.53; H -0.30 0.53 3.35; H -1.14 -1.03 3.55; Ge 3.53 -2.13 1.09", "rates": {"25 °C": {"log10_prefactor_per_s": 15.0, "log10_rate_once_there_per_s": -12.6, "log10_rate_at_1_bar_per_s": -12.6, "its_range_over_the_methods": [-15.4, -8.8], "free_energy_of_reaction_eV": 0.86}, "400 °C": {"log10_prefactor_per_s": 13.6, "log10_rate_once_there_per_s": 1.4, "log10_rate_at_1_bar_per_s": -1.3, "its_range_over_the_methods": [-4.2, -0.1], "free_energy_of_reaction_eV": 1.46}, "900 °C": {"log10_prefactor_per_s": 13.2, "log10_rate_once_there_per_s": 6.2, "log10_rate_at_1_bar_per_s": 1.5, "its_range_over_the_methods": [-0.2, 2.2], "free_energy_of_reaction_eV": 2.19}}}}, {"cell": 1, "atoms_M_and_X": [51, 71], "chosen_for": "being typical", "no_result": "r²SCAN+rVV10 gave no result here. Other bonds reacted."}, {"cell": 2, "atoms_M_and_X": [52, 53], "chosen_for": "being typical", "outcome": "The path has one saddle. The barrier counts from another minimum of the molecule's, which lies 0.13 eV under the path's start. The products' lowest form is 0.72 eV under the path's own end. M and X are still bonded at the path's end, so any barrier to their parting isn't included.", "over_the_free_gas_and_the_bare_film_eV": {"before the top": {"r²SCAN+rVV10": 1.03, "r²SCAN": 1.45, "rev-vdW-DF2": 1.06, "PBE0-D3(BJ)": 1.03}, "top": {"r²SCAN+rVV10": 2.61, "r²SCAN": 3.03, "rev-vdW-DF2": 2.56, "PBE0-D3(BJ)": 2.68}, "products": {"r²SCAN+rVV10": 1.7, "r²SCAN": 2.13, "rev-vdW-DF2": 1.64, "PBE0-D3(BJ)": 1.59}}, "barrier_eV": {"r²SCAN+rVV10": 1.58, "r²SCAN": 1.59, "rev-vdW-DF2": 1.5, "PBE0-D3(BJ)": 1.65}, "r²SCAN+rVV10": {"zero-point_energies_to_add_eV": {"before the top": 0.06, "top": -0.1, "products": -0.04}, "top's_imaginary_wavenumber_with_the_rest_of_the_film_held_per_cm": 577, "bare_film": {"M's_neighbours_Å": "Se 2.39, Se 2.42, Se 2.48, Ge 2.60", "X's_neighbours_Å": "Ge 2.34, Ge 2.42", "angles_at_X_from_M_degrees": [93], "distances_Å": {"M–X": 2.42}, "Bader_charges": {"M": 0.64, "X": -0.57}, "gap_at_Γ_eV": {"r²SCAN+rVV10": 0.9, "PBE0-D3(BJ)": 1.92}}, "before the top": {"distances_Å": {"M–X": 2.42, "M–Y": 4.07, "Y–H": 0.99, "X–H": 4.5}, "Bader_charges": {"M": 0.65, "X": -0.57, "Y": -1.22, "H": 0.61}, "Y's_neighbours_Å": "H 0.99, C 1.41", "gap_at_Γ_eV": {"r²SCAN+rVV10": 0.95, "PBE0-D3(BJ)": 1.97}}, "top": {"distances_Å": {"M–X": 2.58, "M–Y": 1.96, "Y–H": 1.54, "X–H": 1.57}, "Bader_charges": {"M": 0.89, "X": -0.36, "Y": -1.2, "H": 0.21}, "gap_at_Γ_eV": {"r²SCAN+rVV10": 0.94, "PBE0-D3(BJ)": 1.97}}, "products": {"distances_Å": {"M–X": 3.65, "M–Y": 1.82, "Y–H": 4.1, "X–H": 1.49}, "Bader_charges": {"M": 0.97, "X": -0.18, "Y": -1.21, "H": -0.06}, "Y's_neighbours_Å": "C 1.40, Ge 1.82", "other_bonds_changed": {"made": {"Ge–Se": 2}}, "gap_at_Γ_eV": {"r²SCAN+rVV10": 0.79, "PBE0-D3(BJ)": 1.81}}, "atoms_about_M_at_the_top_Å": "Ge(M) 0.00 0.00 0.00; O(Y) 0.06 0.64 1.85; Se -0.33 -2.13 1.09; H(H) 1.57 0.33 1.89; Se(X) 2.49 0.24 0.62; Ge -1.40 2.23 0.00; Se 0.60 -1.05 -2.39; H -2.01 0.65 1.86; C -1.16 0.61 2.55; H -1.27 -0.31 3.14; Ge 2.46 2.65 0.50; H -1.21 1.49 3.19; Se 0.95 -0.25 4.59", "rates": {"25 °C": {"log10_prefactor_per_s": 15.6, "log10_rate_once_there_per_s": -11.1, "log10_rate_at_1_bar_per_s": -38.8, "its_range_over_the_methods": [-46.0, -38.1], "free_energy_of_reaction_eV": 2.2}, "400 °C": {"log10_prefactor_per_s": 14.3, "log10_rate_once_there_per_s": 2.5, "log10_rate_at_1_bar_per_s": -15.1, "its_range_over_the_methods": [-18.3, -14.7], "free_energy_of_reaction_eV": 2.87}, "900 °C": {"log10_prefactor_per_s": 13.9, "log10_rate_once_there_per_s": 7.1, "log10_rate_at_1_bar_per_s": -6.7, "its_range_over_the_methods": [-8.5, -6.5], "free_energy_of_reaction_eV": 3.71}}}, "doubts": ["Some of these results are doubtful; see the notes after them."], "notes_on_the_results": {"doubts": ["The path's own end is only 0.19 eV under its top, so the way on to the products' lowest form may pass higher."]}}, {"cell": 3, "atoms_M_and_X": [33, 64], "chosen_for": "being typical", "outcome": "The path has one saddle. The barrier counts from another minimum of the molecule's, which lies 0.22 eV under the path's start.", "over_the_free_gas_and_the_bare_film_eV": {"before the top": {"r²SCAN+rVV10": -0.72, "r²SCAN": -0.34, "rev-vdW-DF2": -0.71, "PBE0-D3(BJ)": -0.68}, "top": {"r²SCAN+rVV10": 2.36, "r²SCAN": 2.76, "rev-vdW-DF2": 2.27, "PBE0-D3(BJ)": 2.49}, "products": {"r²SCAN+rVV10": 1.2, "r²SCAN": 1.59, "rev-vdW-DF2": 1.21, "PBE0-D3(BJ)": 1.35}}, "barrier_eV": {"r²SCAN+rVV10": 3.08, "r²SCAN": 3.1, "rev-vdW-DF2": 2.98, "PBE0-D3(BJ)": 3.17}, "r²SCAN+rVV10": {"zero-point_energies_to_add_eV": {"before the top": 0.04, "top": -0.12, "products": -0.07}, "top's_imaginary_wavenumber_with_the_rest_of_the_film_held_per_cm": 811, "bare_film": {"M's_neighbours_Å": "Se 2.40, Se 2.45, Ge 2.50, Ge 2.52", "X's_neighbours_Å": "Ge 2.40, Ge 2.42", "angles_at_X_from_M_degrees": [96], "distances_Å": {"M–X": 2.4}, "Bader_charges": {"M": 0.44, "X": -0.52}, "gap_at_Γ_eV": {"r²SCAN+rVV10": 0.94, "PBE0-D3(BJ)": 1.97}}, "before the top": {"distances_Å": {"M–X": 2.4, "M–Y": 5.48, "Y–H": 0.99, "X–H": 7.08}, "Bader_charges": {"M": 0.44, "X": -0.51, "Y": -1.21, "H": 0.6}, "Y's_neighbours_Å": "H 0.99, C 1.44", "gap_at_Γ_eV": {"r²SCAN+rVV10": 0.9, "PBE0-D3(BJ)": 1.92}}, "top": {"distances_Å": {"M–X": 2.55, "M–Y": 1.95, "Y–H": 1.49, "X–H": 1.62}, "Bader_charges": {"M": 0.82, "X": -0.38, "Y": -1.18, "H": 0.22}, "gap_at_Γ_eV": {"r²SCAN+rVV10": 0.92, "PBE0-D3(BJ)": 1.95}}, "products": {"distances_Å": {"M–X": 3.18, "M–Y": 1.83, "Y–H": 4.85, "X–H": 1.48}, "Bader_charges": {"M": 0.82, "X": -0.18, "Y": -1.18, "H": -0.07}, "Y's_neighbours_Å": "C 1.43, Ge 1.83", "gap_at_Γ_eV": {"r²SCAN+rVV10": 0.86, "PBE0-D3(BJ)": 1.85}}, "atoms_about_M_at_the_top_Å": "Ge(M) 0.00 0.00 0.00; O(Y) 0.13 0.85 1.75; H(H) 1.33 -0.03 1.86; Ge 0.03 2.37 -0.87; Se(X) 2.44 -0.25 0.70; Se -1.31 -1.64 1.48; Ge 0.09 -0.98 -2.40; C -0.94 1.51 2.42; H -1.91 1.16 2.04; H -0.86 2.59 2.24; Ge 2.74 2.04 1.69; H -0.88 1.31 3.49; Se 1.95 1.64 3.93; Ge 2.88 -0.51 4.38", "rates": {"25 °C": {"log10_prefactor_per_s": 14.9, "log10_rate_once_there_per_s": -37.1, "log10_rate_at_1_bar_per_s": -37.1, "its_range_over_the_methods": [-41.1, -35.4], "free_energy_of_reaction_eV": 1.65}, "400 °C": {"log10_prefactor_per_s": 13.6, "log10_rate_once_there_per_s": -9.5, "log10_rate_at_1_bar_per_s": -13.0, "its_range_over_the_methods": [-16.0, -12.3], "free_energy_of_reaction_eV": 2.26}, "900 °C": {"log10_prefactor_per_s": 13.2, "log10_rate_once_there_per_s": -0.1, "log10_rate_at_1_bar_per_s": -5.4, "its_range_over_the_methods": [-7.1, -5.0], "free_energy_of_reaction_eV": 3.02}}}}, {"cell": 3, "atoms_M_and_X": [41, 92], "chosen_for": "being typical", "outcome": "The path has one saddle. The barrier counts from another minimum of the molecule's, which lies 0.76 eV under the path's start.", "over_the_free_gas_and_the_bare_film_eV": {"before the top": {"r²SCAN+rVV10": -0.01, "r²SCAN": 0.4, "rev-vdW-DF2": -0.01, "PBE0-D3(BJ)": 0.0}, "top": {"r²SCAN+rVV10": 1.94, "r²SCAN": 2.35, "rev-vdW-DF2": 1.78, "PBE0-D3(BJ)": 2.03}, "products": {"r²SCAN+rVV10": 1.86, "r²SCAN": 2.27, "rev-vdW-DF2": 1.71, "PBE0-D3(BJ)": 1.95}}, "barrier_eV": {"r²SCAN+rVV10": 1.94, "r²SCAN": 1.95, "rev-vdW-DF2": 1.78, "PBE0-D3(BJ)": 2.03}, "r²SCAN+rVV10": {"zero-point_energies_to_add_eV": {"before the top": 0.06, "top": -0.08, "products": -0.03}, "top's_imaginary_wavenumber_with_the_rest_of_the_film_held_per_cm": 283, "bare_film": {"M's_neighbours_Å": "Se 2.52, Se 2.58, Ge 2.61", "X's_neighbours_Å": "Ge 2.51, Ge 2.58, Ge 2.64", "angles_at_X_from_M_degrees": [92, 93], "distances_Å": {"M–X": 2.58}, "Bader_charges": {"M": 0.61, "X": -0.64}, "gap_at_Γ_eV": {"r²SCAN+rVV10": 0.94, "PBE0-D3(BJ)": 1.97}}, "before the top": {"distances_Å": {"M–X": 2.57, "M–Y": 3.41, "Y–H": 0.98, "X–H": 5.26}, "Bader_charges": {"M": 0.57, "X": -0.64, "Y": -1.2, "H": 0.6}, "Y's_neighbours_Å": "H 0.98, C 1.43", "gap_at_Γ_eV": {"r²SCAN+rVV10": 0.88, "PBE0-D3(BJ)": 1.93}}, "top": {"distances_Å": {"M–X": 3.2, "M–Y": 1.89, "Y–H": 1.48, "X–H": 1.61}, "Bader_charges": {"M": 0.87, "X": -0.52, "Y": -1.17, "H": 0.25}, "other_bonds_changed": {"made": {"Ge(M)–Se": 1}}, "gap_at_Γ_eV": {"r²SCAN+rVV10": 0.88, "PBE0-D3(BJ)": 1.88}}, "products": {"distances_Å": {"M–X": 3.44, "M–Y": 1.83, "Y–H": 2.07, "X–H": 1.49}, "Bader_charges": {"M": 0.9, "X": -0.29, "Y": -1.2, "H": 0.01}, "Y's_neighbours_Å": "C 1.41, Ge 1.83", "other_bonds_changed": {"made": {"Ge(M)–Se": 1}}, "gap_at_Γ_eV": {"r²SCAN+rVV10": 0.82, "PBE0-D3(BJ)": 1.83}}, "atoms_about_M_at_the_top_Å": "Ge(M) 0.00 0.00 0.00; O(Y) 0.41 -0.47 -1.79; H(H) -0.68 0.44 -2.22; Se 1.08 2.26 -0.23; Se 1.88 -1.53 0.86; Ge -2.04 -1.72 0.05; C 1.79 -0.57 -2.13; H 2.38 0.22 -1.65; Se(X) -2.04 1.29 -2.10; H 2.19 -1.52 -1.80; H 1.91 -0.50 -3.22; Ge -1.14 3.54 -1.01; Se 0.26 0.63 -4.92; Ge -1.74 1.82 -4.54", "rates": {"25 °C": {"log10_prefactor_per_s": 14.3, "log10_rate_once_there_per_s": -18.5, "log10_rate_at_1_bar_per_s": -28.5, "its_range_over_the_methods": [-35.5, -25.8], "free_energy_of_reaction_eV": 2.38}, "400 °C": {"log10_prefactor_per_s": 12.9, "log10_rate_once_there_per_s": -1.6, "log10_rate_at_1_bar_per_s": -11.1, "its_range_over_the_methods": [-14.2, -9.9], "free_energy_of_reaction_eV": 3.09}, "900 °C": {"log10_prefactor_per_s": 12.5, "log10_rate_once_there_per_s": 4.2, "log10_rate_at_1_bar_per_s": -4.9, "its_range_over_the_methods": [-6.7, -4.2], "free_energy_of_reaction_eV": 3.97}}}, "doubts": ["Some of these results are doubtful; see the notes after them."], "notes_on_the_results": {"doubts": ["With the gas taken from the path's start, the film relaxes to a form 0.79 eV over its first, so energies over the bare film may be too high by as much, and the barrier off by as much."]}}], "run_times": ["r²SCAN+rVV10 relaxation of the film alone, in VASP, 3 runs (104 atoms): 705 to 1,803 s each on 16 vCPUs (AMD EPYC, Intel Xeon).", "a search for the reaction's paths with the learned potential PET-MAD and D3(BJ), 3 runs (110 atoms): 5,283 to 6,290 s each on 8 vCPUs (AMD EPYC).", "r²SCAN+rVV10 search for the saddle and its two sides, in VASP, with the learned potential PET-MAD choosing the steps, 6 runs (110 atoms): 5,192 to 27,176 s each on 16 vCPUs (AMD EPYC, Intel Xeon).", "r²SCAN+rVV10 relaxation of the products, in VASP, with the learned potential PET-MAD choosing the steps, 6 runs (110 atoms): 847 to 2,688 s each on 16 vCPUs (AMD EPYC, Intel Xeon).", "single points in r²SCAN+rVV10, then rev-vdW-DF2, then r²SCAN, then PBE0-D3(BJ), in VASP, 19 runs (6 to 110 atoms): 226 to 14,568 s each on 16 vCPUs (AMD EPYC, Intel Xeon).", "r²SCAN+rVV10 vibrations of the reacting atoms, by finite differences, in VASP, 20 runs (104 to 110 atoms): 1,953 to 24,502 s each on 16 vCPUs (AMD EPYC, Intel Xeon).", "r²SCAN+rVV10 single points with no spin, opposed spins and as a triplet, in VASP, 10 runs (110 atoms): 1,992 to 4,135 s each on 16 vCPUs (AMD EPYC, Intel Xeon).", "r²SCAN+rVV10 relaxation of the film once the gas is taken out, in VASP, with the learned potential PET-MAD choosing the steps, 5 runs (104 atoms): 879 to 2,928 s each on 16 vCPUs (AMD EPYC, Intel Xeon).", "r²SCAN+rVV10 relaxation and vibrations of the free gas, in VASP (6 atoms): 964 s on 16 vCPUs (AMD EPYC)."]}